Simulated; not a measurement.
{"formula": "Rb8O2Cl3", "space_group": "C2/m", "property": "relaxed structure and formation energy", "method": {"name": "r²SCAN+rVV10", "program": "dft"}, "notes": ["A learned potential took the relaxation's first steps, and DFT finished it. No distortion of lower symmetry was looked for, except any that an order of spins or orbitals brings, so the crystal may be unstable against one.", "The hull is built from a list of measured and predicted phases of these elements, in the same method. Most of those were relaxed by a learned potential and then loosely by DFT, which in a few left the potential's cell as it was.", "The states at the Fermi level are averaged over about 0.1 eV.", "A label such as Rb1 counts that element's sites, in the structure's order.", "The formation energy is relative to bcc Rb, O₂ molecules and Cl₂ molecules.", "Our list of phases has no other structure of this formula, so none was compared.", "Without a U, r²SCAN+rVV10 can turn an insulating oxide or halide with moments into a metal."], "caution": "Some of these results are doubtful; see the notes after them.", "structure": {"cell": {"a": 15.813, "b": 8.499, "c": 7.92, "beta": 107.16}, "sites": [["Rb", "4i", 0.1354, 0, 0.7212], ["Rb", "4i", 0.3536, 0, 0.3114], ["Rb", "8j", 0.1499, 0.2366, 0.3015], ["O", "4i", 0.2495, 0, 0.5162], ["Cl", "2a", 0, 0, 0], ["Cl", "4h", 0, 0.2554, 0.5]], "relaxed_in": "r²SCAN+rVV10", "before_relaxation": {"source": "a calculated one from the Alexandria database", "space_group": "C2/m", "cell": {"a": 16.116, "b": 8.833, "c": 8.094, "beta": 107.81}, "sites": [["Rb", "4i", 0.1359, 0, 0.716], ["Rb", "4i", 0.3558, 0, 0.3171], ["Rb", "8j", 0.1489, 0.2346, 0.3022], ["O", "4i", 0.2496, 0, 0.513], ["Cl", "2a", 0, 0, 0], ["Cl", "4h", 0, 0.2544, 0.5]]}}, "values": {"formation_energy_eV_per_atom": -1.5, "energy_above_hull_meV_per_atom": 82, "cohesive_energy_eV_per_atom": 2.75, "band_gap_eV": 0.0, "states_at_fermi_level_per_eV_per_atom": 0.12, "unenhanced_sommerfeld_coefficient_mJ_per_K2_per_mol_of_atoms": 0.27, "density_g_per_cm3": 2.68, "volume_Å3_per_atom": 39.11, "magnetic_order": "ferromagnetic", "kind_of_order_is_decided_in_this_method": false, "net_moment_μB_per_formula_unit": 0.93, "dimensions_of_bonding": 3, "is_polar": false, "nearest_neighbours_Å": {"Rb–O": 2.63, "Rb–Cl": 3.14}, "neighbours": {"Rb1": "1 O at 2.76 Å and 3 Cl (2 at 3.19 and 1 at 3.50 Å) [RbOCl₃, with angles of 85, 86, 97 and 177°]", "Rb2": "1 O at 2.63 Å and 2 Cl at 3.14 Å [RbOCl₂, with angles of 83 and 102°]", "Rb3": "2 O at 2.80 and 2.88 Å (97° apart) and 2 Cl at 3.21 and 3.47 Å [RbO₂Cl₂, with angles of 85 to 164°]", "O": "6 Rb at 2.63 to 2.88 Å", "Cl1": "6 Rb (4 at 3.47 and 2 at 3.50 Å)", "Cl2": "6 Rb (2 at 3.14, 2 at 3.19 and 2 at 3.21 Å)"}, "shortest_distances_of_other_pairs_Å": {"Rb–Rb": 3.75}, "lowest_mixture_of_other_formulas": [{"formula": "Rb3OCl", "space_group": "Pnma", "share_of_atoms": 0.436, "formation_energy_eV_per_atom": -1.596, "structure_is_from": "the Materials Project"}, {"formula": "Rb6OCl4", "space_group": "R-3c", "share_of_atoms": 0.395, "formation_energy_eV_per_atom": -1.976, "structure_is_from": "the Materials Project"}, {"formula": "Rb9O2", "space_group": "P2_1/m", "share_of_atoms": 0.169, "formation_energy_eV_per_atom": -0.624, "structure_is_from": "the Materials Project"}], "energy_above_that_mixture_meV_per_atom": 82}, "notes_on_the_results": {"notes": ["The relaxed crystal is itself among the listed phases, one from Alexandria.", "The magnetic order is undecided, since a rougher run with opposed spins, which are slight within the atomic spheres, ended near or below parallel spins and wasn't followed up. DFT often gives a metal weak moments that the real one lacks, so this one's may not be real.", "It has no gap, as the valence and conduction bands overlap, by at least 0.21 eV."], "on_the_method": {"known_error": "On compounds with a large volume per atom in our tests, it missed measured formation enthalpies by 0.06 eV per atom and volumes by 1.7% on average. Its competing phases and elements may have used any of our builds. Put on one zero, their energies agreed within 0.13 meV per atom in nine of ten, but about one magnetic run in fifty ended in another state."}}, "run_times": {"relaxation_and_ground_state": ["The learned potential PET-MAD, first guess at the structure, which DFT may not use (13 atoms): 11 s on 4 vCPUs (Intel Xeon).", "r²SCAN+rVV10 single point (13 atoms, 24 k-points, spin-polarised): 31 s on 4 vCPUs (Intel Xeon).", "r²SCAN+rVV10 single point, 10 runs (light settings): from 8 s (13 atoms, 96 k-points) to 59 s (26 atoms, 60 k-points, spin-polarised) on 16 vCPUs (Intel Xeon), summing to 4.0 min.", "r²SCAN+rVV10 relaxation, 3 runs (13 atoms): from 29 s (196 k-points, spin-polarised, 2 steps) to 47 s (196 k-points, 4 steps) on 16 vCPUs (Intel Xeon), summing to 1.9 min.", "r²SCAN+rVV10 single point with band energies, 3 runs (13 atoms, 196 k-points, spin-polarised): from 38 s (bands at 27 k-points) to 54 s (bands at 149 k-points) on 16 vCPUs (Intel Xeon), summing to 2.2 min.", "Together these used 2.2 vCPU-hours."]}}